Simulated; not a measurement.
{"formula": "Tl3VS4", "space_group": "I-43m", "property": "the band gap in LAK, TASK, mTASK or HLE17, semilocal stand-ins for a hybrid", "method": {"name": "a meta-GGA made for gaps, starting from the crystal as relaxed in r²SCAN+rVV10", "program": "VASP 6.6.1", "settings": {"functional": "HLE17"}, "run_in": "HLE17", "in_general": "Each meta-GGA is self-consistent on the ground state's structure and magnetic order, without spin–orbit coupling. In our tests against measured gaps, mean errors for s–p semiconductors and wide-gap insulators were: TASK +0.1 and −0.5 eV, mTASK +0.4 and +0.5, LAK −0.2 and −2.4, HLE17 −0.3 and −1.7, and r²SCAN −0.6 and −2.5. All were low for oxides with empty d shells, and TASK averaged −0.7 in oxides and fluorides. VASP gives the levels, and our own scripts find the band edges. Any check in GPAW calls Libxc through a wrapper of our own for LAK and HLE17, and makes some of its PAW files afresh.", "caveats": ["HLE17's authors scaled its exchange and correlation empirically, partly to match semiconductors' measured band gaps, and this crystal may have been among those used."]}, "values": {"band_gap_in_HLE17_in_eV": 1.98, "excess_of_the_least_direct_gap_over_the_band_gap_in_HLE17_in_eV": 0}, "structure": {"cell": {"a": 7.503}, "sites": [["Tl", "6b", 0, 0.5, 0.5], ["V", "2a", 0, 0, 0], ["S", "8c", 0.1657, 0.1657, 0.1657]], "relaxed_in": "r²SCAN+rVV10", "starting_structure": "a measured one from the Crystallography Open Database"}, "notes_on_the_results": {"notes": ["Band gap in HLE17, by VASP, on the structure that r²SCAN+rVV10 gave: 1.98 eV, direct, at N.", "Band gap in r²SCAN+rVV10 itself, by our DFT code in the ground state: 2.11 eV, direct, at N."]}, "run_times": {"this_calculation": ["VASP, HLE17 ground state and band-edge search (8 atoms, 4×4×4 k-mesh): 3.0 min on 16 vCPUs (Intel Xeon)."]}}